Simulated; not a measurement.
{"formula": "ScAu8Zn4", "space_group": "I4/mmm", "property": "optical response and colour of a metal", "method": {"name": "r²SCAN", "program": "dft", "known_error": "In our tests on 21 metals, its reflectance near 633 nm missed the measured one by 4 percentage points in the median, but by 19 to 28 in copper, TiN and AuAl₂, and in an earlier test by 38 in VN."}, "notes": ["The spectrum is that of independent particles, without local fields or spin–orbit coupling. The free electrons' damping isn't calculated, but taken as 0.1 eV. The transitions between bands are smeared by 0.1 eV, and their lifetimes, which would smooth peaks and dips, are left out.", "A reflectance is a flat surface's at normal incidence, and the colour is that of its mirror reflection in daylight. They and ε are means over polarisations. The film is free-standing and has that mean ε, and the sunlight is AM1.5G. The sphere is far smaller than the wavelength, and a value for a range is a mean over photon energy.", "r²SCAN puts the filled d bands of Au too high, so any transitions from them begin too low, in a true metal by some tenths of an eV.", "The lowest plasmon is taken as the first energy at which ε₁ rises through zero with an ε₂ under 2, or under 5 if that zero is sharp."], "structure": {"cell": {"a": 9.07, "c": 5.444}, "sites": [["Sc", "2a", 0, 0, 0], ["Au", "8i", 0.317, 0, 0], ["Au", "8j", 0.2797, 0.5, 0], ["Zn", "8f", 0.25, 0.25, 0.25]], "relaxed_in": "r²SCAN", "starting_structure": "a guess, made by putting other elements into a known structure and scaling its cell"}, "values": {"unscreened_plasma_energy_of_free_electrons_eV": 5.51, "least_unscreened_plasma_energy_over_polarisations_eV": 5.3, "polarisation_of_plasmon_and_onset": "along c", "lowest_plasmon_eV": null, "interband_onset_eV": null, "reflectance_percent": {"450 nm": 65, "550 nm": 67, "633 nm": 74, "650 nm": 75}, "permittivity_at_633_nm": {"ε1": -16, "ε2": 16}, "interband_ε2": {"0.5 eV": 108, "0.75 eV": 63, "1 eV": 47, "1.25 eV": 40, "1.5 eV": 27, "2 eV": 15, "3 eV": 7.9, "5 eV": 5.2}, "plasmonic_quality_−ε1/ε2_at_633_nm": 1.0, "colour_CIELAB": {"L*": 86, "a*": 1, "b*": 4, "C*": 4}, "sunlight_absorbed_by_an_opaque_piece_percent": 27, "daylight_through_a_10_nm_film_percent": 26, "width_of_hyperbolic_range_eV": 0.0, "absorption_of_a_small_sphere_in_water_um2_per_um3": {"400 to 700 nm": 19, "700 to 1350 nm": 2.9}, "mean_interband_ε2_from_800_to_2500_nm": 53}, "ground_state": {"method": "r²SCAN", "program": "dft", "energy_above_hull_meV_per_atom": 56, "magnetic_order": "none"}, "notes_on_the_results": {"notes": ["The free electrons' plasma energy is 5.51 eV (5.3 across c and 5.9 along c). The plasmon is given for light polarised along c, where the crystal conducts best. That polarisation's ε₁ first rises through zero at 6.96 eV, but with an ε₂ of 2.7 that is too damped to count as a plasmon. With such a loss a zero counts only if its width is under a fifth of its energy, and this one's width is 4.44 eV. That polarisation has no plasmon up to 22 eV.", "For light polarised along c, the ε₂ of the transitions between bands is already over 1 at 0.3 eV, the lowest energy that is looked at, so no onset is given.", "At 633 nm, depending on the polarisation, it reflects 75% across c and 72% along c, a contrast of 3 points.", "The absorption of a small sphere of it in water has no strong, clear peak between 0.5 and 5 eV, but rises to 104 μm² per μm³ by 5 eV. The sphere's plasmon needs ε₁ near −3.5 and a small ε₂.", "From 6.97 eV to 7.16 eV, ε₁ is negative for one polarisation and positive for another. But to count as hyperbolic it has to be larger in size than ε₂ in both, and no such range is 0.05 eV wide. Within that stretch it comes nearest at 7.02 eV, where ε is −0.10 + 3.1i across c and 0.09 + 2.7i along c."]}, "run_times": {"this_property": ["r²SCAN single point with independent-particle optics (13 atoms, 256 k-points, 128-point k-mesh for the optics, 180 bands, k·p interpolation between the k-points): 1.8 min on 4 vCPUs (Intel Xeon)."]}}